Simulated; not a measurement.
{"series": "Ions by the loss of X from B(PH3)X, in the gas", "what_changes": "the ligand X", "about": "These values are gathered from the members' own records, and the series may have further members that aren't given here. A pair of members is compared in the methods that have both. The methods disagree on it if two put it in opposite orders, each by more than any stated margin, and it's otherwise too close to tell if one is within that margin. Signs are counted likewise. A percentage is null where the mean size is within the margin. Agreement between methods doesn't show that they're right.", "quantities": [{"quantity": "the threshold at 0 K of dissociative attachment, with the electron on what is lost, in eV"}, {"quantity": "the threshold at 0 K of dissociative ionisation, in eV", "methods_and_checks": ["A threshold is the least energy that an electron has to bring for the parts at rest, with no barrier or resonance calculated, and a negative one means that the step gives out energy. Single points in PySCF, in a triple-zeta basis with diffuse functions (quadruple zeta for CCSD(T)), on ωB97X-D3(BJ) structures, with a shared spin–orbit shift and, unless the value is vertical, zero-point energy. A member may never have been made. Each ion has the lowest form that any start reached. Other isomers weren't searched for, and may lie lower. The check that follows covers only the members that are marked as within it. On 16 measured thresholds of dissociative ionisation (of halomethanes, three hydrides and three carbonyls), ωB97M-V is off by a mean of 0.25 eV (2.1%), which passes the limit of 3% that was set beforehand, as do its trends."], "agreement": {"margin": 0.05, "all methods": {"on_each_pair's_order": {"agree": 3, "disagree": 0}}, "PBE0-D3(BJ) against ωB97M-V": {"on_each_pair's_order": {"agree": 3, "disagree": 0}, "mean_difference": 0.33}, "r²SCAN-D4 against ωB97M-V": {"on_each_pair's_order": {"agree": 3, "disagree": 0}, "mean_difference": 0.49, "mean_absolute_difference_as_percent_of_the_mean_size": 4.5}, "B2GP-PLYP-D3(BJ) against ωB97M-V": {"on_each_pair's_order": {"agree": 3, "disagree": 0}, "mean_difference": 0.0333, "mean_absolute_difference_as_percent_of_the_mean_size": 1.0}, "CCSD(T) against ωB97M-V": {"on_each_pair's_order": {"agree": 3, "disagree": 0}, "mean_difference": -0.123, "mean_absolute_difference_as_percent_of_the_mean_size": 1.1}}}, {"quantity": "the threshold at 0 K of dissociative attachment, with the electron on what remains, in eV"}]}